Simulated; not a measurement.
{"series": "Rh(hfac)(CO)2* + H* → Rh(CO)2* + Hhfac* (Hhfac is hexafluoroacetylacetone (enol), C5H2O2F6) (hfac is hexafluoroacetylacetonate, C5HO2F6) on Rh(211)", "what_changes": "the layer that covers the face", "about": "These values are gathered from the members' own records, and the series may have further members that aren't given here. A pair of members is compared in the methods that have both. The methods disagree on it if two put it in opposite orders, each by more than any stated margin, and it's otherwise too close to tell if one is within that margin. Signs are counted likewise. A percentage is null where the mean size is within the margin. Agreement between methods doesn't show that they're right.", "quantities": [{"quantity": "the top above the reactants, in eV", "methods_and_checks": ["Plane-wave PAW DFT. rev-vdW-DF2 made the structures and vibrations, from starts that learned potentials proposed, and r²SCAN+rVV10, optB88-vdW and RPBE are single points on those structures. optB88-vdW is close kin to rev-vdW-DF2, so their agreement shows little. RPBE has no dispersion, so it binds large fragments too weakly, to the slab and to each other. A star marks what is adsorbed. Energies are electronic, with no zero-point energy unless they say so. PET-MAD ran with D3 dispersion. A covered cell keeps its whole layer, and no barrier to getting through that is counted. Against 15 barriers of small molecules on Ru, Rh, Ir and NiAl, derived from measurements (three are those of functionals that match molecular beams, one of them RPBE), the mean absolute error was 0.41 eV (46% of the mean size) in rev-vdW-DF2, 0.50 (55%) in r²SCAN+rVV10, 0.35 (39%) in optB88-vdW and 0.16 (18%) in RPBE. On average rev-vdW-DF2 put the 7 from the gas 0.56 eV (77%) too low, the 5 splittings on the surface 0.29 eV (31%) too low and the 3 recombinations 0.28 eV (22%) too high. In rev-vdW-DF2, 29 differences between them of over 0.2 eV (0.87 on average) were 58% off, and 86% had the right sign. So rev-vdW-DF2 missed our pass mark (0.2 eV and 25%, with differences under 50% off and 85% right in sign). RPBE met it. Trends between faces are barely tested. No measured case had a halogen, a precursor or a large ligand, or was on Mo or a silicide. That check is of clean faces. Among spectators only two values were checked, water's binding among O on Ru and CO's barrier to burning among O on Rh (with 0.44 of a layer, against the measured 0.5), and the mean absolute error was 0.18 eV (20% of the mean size) in rev-vdW-DF2, 0.33 (37%) in r²SCAN+rVV10, 0.18 (21%) in optB88-vdW and 0.27 (30%) in RPBE. These are too few for a pass."], "members": [{"member": "none", "note": "On the lowest proposed path DFT couldn't converge this step's saddle, so the barrier is only an estimate, which may be too high or too low.", "rev-vdW-DF2": 1.04, "r²SCAN+rVV10": 1.15, "optB88-vdW": 1.15, "RPBE": 1.09}, {"member": "H*, 18 in the cell, or 10.1 a nm²", "note": "On the lowest proposed path DFT couldn't converge this step's saddle, so the barrier is only an estimate, which may be too high or too low.", "rev-vdW-DF2": 0.94, "r²SCAN+rVV10": 1.21, "optB88-vdW": 0.95, "RPBE": 0.55}], "agreement": {"margin": 0.05, "all methods but RPBE": {"on_each_member's_sign": {"agree": 2, "disagree": 0}, "on_each_pair's_order": {"agree": 0, "disagree": 1}}, "all methods": {"on_each_member's_sign": {"agree": 2, "disagree": 0}, "on_each_pair's_order": {"agree": 0, "disagree": 1}}, "r²SCAN+rVV10 against rev-vdW-DF2": {"on_each_member's_sign": {"agree": 2, "disagree": 0}, "on_each_pair's_order": {"agree": 0, "disagree": 1}, "mean_difference": 0.19, "mean_absolute_difference_as_percent_of_the_mean_size": 19.2, "mean_absolute_difference_in_changes_between_members_as_percent_of_their_mean_size": 160.0}, "optB88-vdW against rev-vdW-DF2": {"on_each_member's_sign": {"agree": 2, "disagree": 0}, "on_each_pair's_order": {"agree": 1, "disagree": 0}, "mean_difference": 0.06, "mean_absolute_difference_as_percent_of_the_mean_size": 6.1, "mean_absolute_difference_in_changes_between_members_as_percent_of_their_mean_size": 100.0}, "RPBE against rev-vdW-DF2": {"on_each_member's_sign": {"agree": 2, "disagree": 0}, "on_each_pair's_order": {"agree": 1, "disagree": 0}, "mean_difference": -0.17, "mean_absolute_difference_as_percent_of_the_mean_size": 22.2, "mean_absolute_difference_in_changes_between_members_as_percent_of_their_mean_size": 440.0}}}]}